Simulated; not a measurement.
{"material": "amorphous Si₂N₂O", "defect": "Bi in place of Si", "method": "These results are calculated by density functional theory, in the hybrid HSE06 unless a key names another functional. The film is modelled by 6 periodic cells, with no surface, which were chosen from 32 for a low energy, a wide gap and few dangling bonds. First the learned potential PET-MAD-S 1.6 quenched 1 from the melt at about 60 K/ps, with springs to keep hot anions from pairing; learned NEP potentials quenched 5 from the melt at about 4 K/ps and a chosen density, with springs against gas molecules, and the learned PET-MAD-S 1.6 annealed those. r²SCAN then aged each by keeping whichever of over 100 local disturbances lowered it, and r²SCAN+rVV10 relaxed it to zero stress. Plain r²SCAN then relaxed its atoms once more. Each site is a random Si atom of a cell. The film only relaxes about the defect, and isn't melted or annealed with it, so an impurity that was there during growth may be bonded otherwise. Our plane-wave PAW DFT code relaxed each charge at fixed volume and spin, first in r²SCAN (500 eV) from distorted starts and from the neighbouring charges' structures, and then in HSE06 (450 eV) from the best of those, at the k-point (¼, ¼, ¼), with Γ too for the band edges. Spin–orbit coupling and zero-point motion are left out. Charged cells have Kumagai and Oba's correction, and vertical levels that of Gake et al., both in our own code, with the film's dielectric constants from perturbation theory in r²SCAN, at Γ in one to three of its cells.", "known_error": "In our tests, mostly on vacancies, H and main-group guests in oxides and nitrides, a site's thermodynamic level in HSE06 moved by 0.05 eV in VASP at the same structures (root mean square), by 0.2 in a cell four times as large, and by 0.2 with 60% more starts, which moved a mean of six sites by 0.1. Most hardly moved, and a few by 1 eV or more. Those starts moved HSE06's vertical levels by 0.4 eV, and formation energies in both HSE06 and r²SCAN by 0.2, apart from two sites in Si₃N₄. Where we compared them, HSE06's gaps of such cells lay from about 1.5 eV under measured ones (SiO₂ and AlN) to about 1 over (Nb₂O₅), so whether a level near an edge is in a real film's gap isn't settled.", "check_against_measurements": "We found no measured level of an identified defect in an amorphous nitride. In HSE06, eleven vertical levels in amorphous oxides were 0.9 eV from measured absorption, photoemission and detrapping energies (root mean square), which misses our bar of 0.6, though an absorption also has the attraction that these leave out. The error in a change was 1.2 eV, against 2.1 for predicting none. HSE06's thermodynamic levels in two silicate glasses failed against redox potentials in melts: under 80% of pairs were in order, and changes were worse than predicting none. A melt compensates each charge and these cells don't, and the errors follow the defect's charge, by about 1 eV for each unit.", "definitions": "A level is the Fermi level at which two relaxed charges are equal in energy, whatever barrier lies between them. A vertical level keeps the atoms of its first charge, and has no attraction between electron and hole. Each method's edges are its own highest filled and lowest empty levels of the same cell with nothing added. They can be tail states, and they and the film's own traps can lie on the miscoordinated atoms that a fast quench leaves. U is the level at which a charge gains an electron less that at which it loses one. It is given only at sites where every carrier is on or beside the defect, and the spin on the Bi changes in both steps with no bond between anions made or broken, so its mean needn't be the difference of the mean levels. A carrier counts as spread if under about half of it lies in a sphere of 15 atoms' volume. So small a cell can't hold a shallow, hydrogen-like state. A state with no unpaired electron is spin-restricted. Each method has its own state of each charge, which is the lowest that it found, except that one with a spread carrier has to be 0.7 eV lower to count, and one with a carrier trapped elsewhere 0.5 eV. Charges that weren't tried can be lower, as the film itself can trap further carriers. A bond is any contact within 0.45 Å of the covalent radii's sum that no third atom bridges at over 80°. Formation energies have the Fermi level at the method's own valence edge, and exchange atoms with rhombohedral Bi and Si. They leave out what the glass itself gained, where undoing the defect shows a gain. If the Bi held all the change, its formal valence would be the charge plus 4.", "charges_tried": ["+1", "0", "−1", "−2"], "sites": 6, "levels": [{"charges": "+1/0", "above_valence_edge_in_hse06_ev": {"mean": 1.29, "standard_deviation": 0.79, "sites": 6}, "below_conduction_edge_in_hse06_ev": {"mean": 3.39, "standard_deviation": 1.0, "sites": 6}, "above_valence_edge_by_site_in_hse06_ev": [1.22, 0.83, 2.56, 0.49, 0.75, 1.9], "above_valence_edge_where_all_carriers_are_on_or_beside_the_defect_in_hse06_ev": {"mean": 1.63, "standard_deviation": 0.77, "sites": 4}, "above_valence_edge_in_r2scan_ev": {"mean": 0.53, "standard_deviation": 0.78, "sites": 6}, "notes_on_hse06": ["At 1 of the 6 sites the spin changes on the atoms beside the Bi, and hardly on the Bi itself.", "At 1 of the 6 sites a carrier lies mainly on the film's atoms beyond the defect's first neighbours at charge +1 and 0, in a trap that the film has anyway or that the defect made.", "At 1 of the 6 sites a carrier lies mainly on the film's atoms beyond the defect's first neighbours at charge +1, in a trap that the film has anyway or that the defect made."]}, {"charges": "0/−1", "above_valence_edge_in_hse06_ev": {"mean": 1.05, "standard_deviation": 0.65, "sites": 6}, "below_conduction_edge_in_hse06_ev": {"mean": 3.64, "standard_deviation": 0.7, "sites": 6}, "above_valence_edge_by_site_in_hse06_ev": [0.92, 1.3, 0.56, 0.99, 0.34, 2.18], "above_valence_edge_where_all_carriers_are_on_or_beside_the_defect_in_hse06_ev": {"mean": 1.06, "standard_deviation": 0.72, "sites": 5}, "above_valence_edge_in_r2scan_ev": {"mean": 0.53, "standard_deviation": 0.49, "sites": 6}, "notes_on_hse06": ["At 1 of the 6 sites the spin changes on the atoms beside the Bi, and hardly on the Bi itself.", "At 1 of the 6 sites a carrier lies mainly on the film's atoms beyond the defect's first neighbours at charge 0, in a trap that the film has anyway or that the defect made."]}, {"charges": "−1/−2", "above_valence_edge_in_hse06_ev": {"mean": 4.12, "standard_deviation": 0.65, "sites": 6}, "below_conduction_edge_in_hse06_ev": {"mean": 0.57, "standard_deviation": 0.53, "sites": 6}, "above_valence_edge_by_site_in_hse06_ev": [4.54, 5.05, 3.21, 4.01, 4.22, 3.67], "above_valence_edge_in_r2scan_ev": {"mean": 3.37, "standard_deviation": 0.64, "sites": 6}, "notes_on_hse06": ["At 1 of the 6 sites it lies above the conduction edge, so charge −2 is at best metastable.", "At 1 of the 6 sites the spin changes on the atoms beside the Bi, and hardly on the Bi itself."]}, {"charges": "+1/−1", "above_valence_edge_in_hse06_ev": {"mean": 1.17, "standard_deviation": 0.55, "sites": 6}, "below_conduction_edge_in_hse06_ev": {"mean": 3.51, "standard_deviation": 0.72, "sites": 6}, "above_valence_edge_by_site_in_hse06_ev": [1.07, 1.06, 1.56, 0.74, 0.54, 2.04], "above_valence_edge_where_all_carriers_are_on_or_beside_the_defect_in_hse06_ev": {"mean": 1.43, "standard_deviation": 0.47, "sites": 4}, "above_valence_edge_in_r2scan_ev": {"mean": 0.53, "standard_deviation": 0.48, "sites": 6}, "notes_on_hse06": ["At 2 of the 6 sites a carrier lies mainly on the film's atoms beyond the defect's first neighbours at charge +1, in a trap that the film has anyway or that the defect made."]}], "vertical_levels": [{"from_charge": "+1", "to_charge": "0", "above_valence_edge_in_hse06_ev": {"mean": 3.22, "standard_deviation": 0.98, "sites": 4}, "below_conduction_edge_in_hse06_ev": {"mean": 1.43, "standard_deviation": 1.05, "sites": 4}, "above_valence_edge_by_site_in_hse06_ev": [3.91, 2.04, 4.14, null, null, 2.79], "notes_on_hse06": ["At 2 of the 6 sites there is no value, as a carrier lay away from the defect, the orbital nearest the gap wasn't the defect's, the changed state wasn't found on it, or a calculation failed. The mean leaves such sites out."]}, {"from_charge": "0", "to_charge": "+1", "above_valence_edge_in_hse06_ev": {"mean": 0.36, "standard_deviation": 0.99, "sites": 2}, "below_conduction_edge_in_hse06_ev": {"mean": 4.26, "standard_deviation": 1.0, "sites": 2}, "above_valence_edge_by_site_in_hse06_ev": [null, -0.34, null, null, null, 1.07], "notes_on_hse06": ["At 4 of the 6 sites there is no value, as a carrier lay away from the defect, the orbital nearest the gap wasn't the defect's, the changed state wasn't found on it, or a calculation failed. The mean leaves such sites out.", "At 1 of the 6 sites it lies within the valence band."]}, {"from_charge": "0", "to_charge": "−1", "above_valence_edge_in_hse06_ev": {"mean": 2.42, "standard_deviation": 0.96, "sites": 5}, "below_conduction_edge_in_hse06_ev": {"mean": 2.25, "standard_deviation": 1.01, "sites": 5}, "above_valence_edge_by_site_in_hse06_ev": [2.01, 2.52, 1.66, null, 1.85, 4.04], "notes_on_hse06": ["At 1 of the 6 sites there is no value, as a carrier lay away from the defect, the orbital nearest the gap wasn't the defect's, the changed state wasn't found on it, or a calculation failed. The mean leaves such sites out."]}, {"from_charge": "−1", "to_charge": "0", "above_valence_edge_in_hse06_ev": {"mean": 0.34, "sites": 1}, "below_conduction_edge_in_hse06_ev": {"mean": 4.28, "sites": 1}, "above_valence_edge_by_site_in_hse06_ev": [null, 0.34, null, null, null, null], "notes_on_hse06": ["At 5 of the 6 sites there is no value, as a carrier lay away from the defect, the orbital nearest the gap wasn't the defect's, the changed state wasn't found on it, or a calculation failed. The mean leaves such sites out."]}, {"from_charge": "−1", "to_charge": "−2", "above_valence_edge_in_hse06_ev": {"mean": 5.42, "standard_deviation": 0.2, "sites": 4}, "below_conduction_edge_in_hse06_ev": {"mean": -0.71, "standard_deviation": 0.24, "sites": 4}, "above_valence_edge_by_site_in_hse06_ev": [5.64, null, 5.22, 5.28, 5.55, null], "notes_on_hse06": ["At 4 of the 6 sites it lies within the conduction band.", "At 2 of the 6 sites there is no value, as a carrier lay away from the defect, the orbital nearest the gap wasn't the defect's, the changed state wasn't found on it, or a calculation failed. The mean leaves such sites out."]}, {"from_charge": "−2", "to_charge": "−1", "above_valence_edge_in_hse06_ev": {"mean": 2.62, "standard_deviation": 0.91, "sites": 6}, "below_conduction_edge_in_hse06_ev": {"mean": 2.07, "standard_deviation": 0.74, "sites": 6}, "above_valence_edge_by_site_in_hse06_ev": [3.33, 3.78, 1.23, 2.75, 2.6, 2.01]}], "u_by_charge_in_hse06_ev": {"0": {"mean": 0.48, "sites": 1}, "−1": {"mean": 3.82, "standard_deviation": 0.1, "sites": 2}}, "states_in_hse06": [{"charge": "+1", "sites_by_where_its_carriers_lie": {"on or beside the defect": 4, "some trapped elsewhere in the film": 2}, "sites_where_it_is_the_lowest_of_the_charges_tried_somewhere_in_the_gap": 6, "sites_by_unpaired_electrons": {"0": 4, "2": 2}, "sites_by_element_with_most_spin": {"N": 2}, "sites_with_a_new_bond_between_anions": {"N–N": 3}, "the_guests_spin_and_bonds_are_of": "the 4 of these sites with no carrier elsewhere", "bonds_of_the_added_Bi": {"N": {"mean_number": 2.2, "mean_length_angstrom": 2.12}, "O": {"mean_number": 0.8, "mean_length_angstrom": 2.01}}, "formation_energy_in_r2scan_ev": {"mean": 5.92, "standard_deviation": 1.74, "sites": 6}}, {"charge": "0", "sites_by_where_its_carriers_lie": {"on or beside the defect": 5, "some trapped elsewhere in the film": 1}, "sites_where_it_is_the_lowest_of_the_charges_tried_somewhere_in_the_gap": 3, "sites_by_unpaired_electrons": {"1": 6}, "sites_by_element_with_most_spin": {"N": 3, "Bi": 2, "O": 1}, "sites_with_a_new_bond_between_anions": {"N–N": 1}, "the_guests_spin_and_bonds_are_of": "the 5 of these sites with no carrier elsewhere", "spin_on_the_added_Bi_where_the_state_has_unpaired_electrons": {"mean": 0.27, "standard_deviation": 0.21, "sites": 5}, "bonds_of_the_added_Bi": {"N": {"mean_number": 2.4, "mean_length_angstrom": 2.14}, "O": {"mean_number": 1.0, "mean_length_angstrom": 2.08}, "Si": {"mean_number": 0.2, "mean_length_angstrom": 3.04}}, "formation_energy_in_r2scan_ev": {"mean": 6.45, "standard_deviation": 1.63, "sites": 6}}, {"charge": "−1", "sites_by_where_its_carriers_lie": {"on or beside the defect": 6}, "sites_where_it_is_the_lowest_of_the_charges_tried_somewhere_in_the_gap": 6, "sites_by_unpaired_electrons": {"0": 6}, "bonds_of_the_added_Bi": {"N": {"mean_number": 2.8, "mean_length_angstrom": 2.2}, "O": {"mean_number": 1.0, "mean_length_angstrom": 2.3}}, "formation_energy_in_r2scan_ev": {"mean": 6.98, "standard_deviation": 1.45, "sites": 6}}, {"charge": "−2", "sites_by_where_its_carriers_lie": {"on or beside the defect": 6}, "sites_where_it_is_the_lowest_of_the_charges_tried_somewhere_in_the_gap": 5, "sites_by_unpaired_electrons": {"1": 6}, "sites_by_element_with_most_spin": {"Bi": 5, "Si": 1}, "spin_on_the_added_Bi_where_the_state_has_unpaired_electrons": {"mean": 0.45, "standard_deviation": 0.2, "sites": 6}, "bonds_of_the_added_Bi": {"N": {"mean_number": 2.3, "mean_length_angstrom": 2.25}, "O": {"mean_number": 0.5, "mean_length_angstrom": 2.27}, "Si": {"mean_number": 0.3, "mean_length_angstrom": 2.95}}, "formation_energy_in_r2scan_ev": {"mean": 10.35, "standard_deviation": 1.79, "sites": 6}}], "film": {"cells": 6, "atoms_in_a_cell": {"N": 44, "O": 22, "Si": 44}, "atoms_of_all_its_cells_by_number_of_bonds_in_r2scan": {"N": {"2": 3, "3": 257, "4": 4}, "O": {"2": 128, "3": 4}, "Si": {"4": 259, "5": 5}}, "density_in_r2scan_rvv10_g_per_cm3": 2.84, "static_dielectric_constant_in_r2scan": 6.31, "electronic_dielectric_constant_in_r2scan": 3.33, "gap_in_hse06_ev": 4.68, "gap_in_r2scan_ev": 3.73, "cells_found_to_trap_one_hole_stably_with_nothing_added_in_hse06": "6 of 6", "level_of_that_hole_above_valence_edge_in_hse06_ev": {"mean": 0.44, "standard_deviation": 0.3, "sites": 6}, "cells_found_to_trap_one_electron_stably_with_nothing_added_in_hse06": "6 of 6", "level_of_that_electron_above_valence_edge_in_hse06_ev": {"mean": 3.75, "standard_deviation": 0.5, "sites": 6}}, "run_times": ["a batch of r²SCAN relaxations in our DFT code, 135 runs (110 atoms): 11 to 1,089 s each on 16 vCPUs (AMD EPYC, Intel Xeon).", "a batch of r²SCAN single points in our DFT code, 6 runs (110 atoms): 8 to 13 s each on 16 vCPUs (AMD EPYC).", "a batch of HSE06 relaxations in our DFT code, 38 runs (110 atoms): 58 to 729 s each on 16 vCPUs (AMD EPYC).", "a batch of HSE06 single points in our DFT code, 12 runs (110 atoms): 23 to 597 s each on 16 vCPUs (AMD EPYC)."]}